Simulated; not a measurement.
{"formula": "Sr3IrO6", "space_group": "R-3", "property": "electric field gradients and quadrupole couplings", "method": {"name": "r²SCAN", "program": "dft", "known_error": "These runs use the DFT code's usual PAW data, as the ground state did."}, "notes": ["The gradients are for atoms at rest. Vzz is the tensor's principal value of largest size. A coupling is the size of eQVzz/h, for the isotope's tabulated quadrupole moment Q (Stone, IAEA, INDC(NDS)-0833, 2021). A site's number counts its element's sites in the structure's order.", "Spin–orbit coupling is left out, which can move the gradients at and beside Ir. In our tests it moved some heavy elements' by next to nothing, and Bi's in Bi₂Se₃ by over half.", "The gradients are those of the magnetic state, whose order, uneven filling of the orbitals or slight distortion can give a site a gradient or an asymmetry that the structure's symmetry forbids. Where it makes a site's atoms differ, the largest is given. An NQR line leaves out the hyperfine field of that order, which would split it.", "The gradient at Ir depends on how its open d shell is filled, which spin–orbit coupling, left out here, can change. In our tests on four salts of Fe with nearly degenerate d orbitals, the splittings were mostly 1.6 to 3 times too large.", "The remaining notes are on the crystal's structure and ground state.", "With spin–orbit coupling a gap in r²SCAN is usually too narrow, so it needn't be nearer the real one than the gap without.", "The magnetic orders were compared without spin–orbit coupling, which is strong on Ir, and can change which is lowest.", "r²SCAN can choose the wrong magnetic order, or give one to a crystal that really has none."], "caution": "The crystal's structure or ground state is in some doubt; see the notes after the results.", "values": {"sites": {"Sr": {"Vzz_1e21_V_per_m2": -3.26, "asymmetry": 0.77, "isotope": "87Sr", "quadrupole_coupling_size_MHz": 24.0, "highest_NQR_line_MHz": 3.81}, "Ir1": {"Vzz_1e21_V_per_m2": 1.45, "asymmetry": 0.0, "Vzz_axis": "along c", "isotope": "191Ir", "quadrupole_coupling_size_MHz": 28.7, "highest_NQR_line_MHz": 14.3}, "Ir2": {"Vzz_1e21_V_per_m2": 4.42, "asymmetry": 0.0, "Vzz_axis": "along c", "isotope": "191Ir", "quadrupole_coupling_size_MHz": 87.2, "highest_NQR_line_MHz": 43.6}, "O1": {"Vzz_1e21_V_per_m2": 7.94, "asymmetry": 0.06, "isotope": "17O", "quadrupole_coupling_size_MHz": 4.92, "highest_NQR_line_MHz": 1.47}, "O2": {"Vzz_1e21_V_per_m2": 8.05, "asymmetry": 0.01, "isotope": "17O", "quadrupole_coupling_size_MHz": 4.98, "highest_NQR_line_MHz": 1.49}}}, "structure": {"cell": {"a": 9.841, "c": 11.389}, "sites": [["Sr", "18f", 0.0409, 0.27, 0.2039], ["Ir", "3a", 0, 0, 0], ["Ir", "3b", 0, 0, 0.5], ["O", "18f", 0.0261, 0.1724, 0.9014], ["O", "18f", 0.0255, 0.1768, 0.4059]], "relaxed_in": "r²SCAN", "starting_structure": "a calculated one from the Alexandria database"}, "ground_state": {"method": "r²SCAN", "program": "dft", "energy_above_hull_meV_per_atom": 38, "magnetic_order": "ferrimagnetic", "kind_of_order_is_decided_in_this_method": false}, "notes_on_the_results": {"notes": ["By Löwdin's projections in the DFT code, Ir1's d orbitals hold 6.52 electrons, and dxy + dx²−y² − (dxz + dyz)/2 − dz² is +0.02, with z along the axis of Vzz; Ir2's d orbitals hold 6.50 electrons, and dxy + dx²−y² − (dxz + dyz)/2 − dz² is −0.04, with z along the axis of Vzz. These counts move charge from anions to cations, so they compare only between sites with like neighbours, and to about 0.03 electron. A positive imbalance makes Vzz more positive, but uneven p orbitals, which aren't counted, often outweigh it.", "The gradient at Ir1 and Ir2 is less sure than the known error says.", "The remaining notes are on the crystal's structure and ground state.", "The crystal lies 38 meV per atom above another structure of this formula, one built by analogy with a form of Sr₃WO₆, in space group P1.", "Its opposed Ir moments are equal, as in an antiferromagnet, and it counts as ferrimagnetic only because no symmetry relates their sites.", "Without a U, the gap in r²SCAN of a compound with moments on an open d shell can be several times too narrow."]}, "run_times": {"this_property": ["r²SCAN single point with electric field gradients (20 atoms, 128 k-points, spin-polarised): 48 s on 4 vCPUs (Intel Xeon).", "r²SCAN single point (20 atoms, 128 k-points, spin-polarised): 22 s on 16 vCPUs (AMD EPYC).", "Together these used 9.1 vCPU-minutes."]}}